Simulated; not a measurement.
{"formula": "K2Te", "space_group": "Fm-3m", "property": "relaxed structure and ground state", "method": {"name": "B3LYP", "program": "dft", "in_general": "The crystal is relaxed with density functional theory in a plane-wave PAW code, using B3LYP, a hybrid functional that was fitted to molecules, with a fifth of exact exchange, with spin. DFT starts from a learned potential's guess (PET-MAD or PET-OMat) where that lies near the starting structure, and from the starting structure too where the guess goes far. A few collinear magnetic orders are tried wherever a moment survives, and the relaxation keeps the starting symmetry unless such an order lowers it. All this is at 0 K, for perfectly ordered crystals, without zero-point energy, spin–orbit coupling, a Hubbard U or long-range dispersion forces. Here r²SCAN relaxes each crystal first and searches its magnetic orders. B3LYP then relaxes it again on a coarser k-mesh, and its energy is corrected to the usual mesh by the change that r²SCAN shows between the two. In HSE06, where we tested it, that leaves an error of about 2 meV per atom in an insulator, and up to 20 in a metal. Where both functionals give a crystal no moments and a gap of over 0.15 eV, and r²SCAN shows that the coarser mesh displaces its structure, that is corrected in the same way.", "caveats": ["Spin–orbit coupling, which is left out, may narrow this gap. In our tests on 257 tellurides, pooled over methods from PBE and r²SCAN to hybrids and G₀W₀, it took 0.2 eV off the gap in the median, and up to 0.6."]}, "values": {"volume_Å3_per_atom": 47.34, "density_g_per_cm3": 2.41, "formation_energy_eV_per_atom": -1.271, "band_gap_eV": 3.22, "least_direct_gap_eV": 3.26, "magnetic_order": "none"}, "structure": {"cell": {"a": 8.282}, "sites": [["K", "8c", 0.25, 0.25, 0.25], ["Te", "4a", 0, 0, 0]], "relaxed_in": "B3LYP", "starting_structure": "a measured one from the Crystallography Open Database", "before_relaxation": {"space_group": "Fm-3m", "cell": {"a": 8.152}, "sites": [["K", "8c", 0.25, 0.25, 0.25], ["Te", "4a", 0, 0, 0]]}}, "measured": ["Measured at an unlisted temperature: a = 8.152 Å (Zintl et al., Zeitschrift für Elektrochemie und angewandte physikalische Chemie 40, 588, 1934; COD 1011377). Cells that old were often given in kX units, and so may be 0.2% too short. The relaxed volume is 4.9% larger."], "notes_on_the_results": {"notes": ["Relaxed K₂Te: space group Fm-3m, 3 atoms in the primitive cell, 47.34 Å³ per atom, 2.41 g/cm³", "Neighbours: K has 4 Te at 3.59 Å [KTe₄ tetrahedron]. Te has 8 K at 3.59 Å [TeK₈ cube].", "Formation energy: −1.271 eV per atom, from bcc K (space group Im-3m) and trigonal Te (space group P3_121).", "Magnetism: no moments.", "r²SCAN had relaxed the crystal to 45.65 Å³ per atom.", "Band gap (B3LYP): 3.22 eV, indirect, from L to Γ. The least direct gap is 3.26 eV, at Γ. Spin–orbit coupling, which is left out, may narrow this gap. In our tests on 257 tellurides, pooled over methods from PBE and r²SCAN to hybrids and G₀W₀, it took 0.2 eV off the gap in the median, and up to 0.6. On this structure r²SCAN's gap is 2.51 eV, and its least direct gap is 2.55 eV."]}, "run_times": {"this_calculation": ["r²SCAN single point, 3 runs (3 atoms): from 3 s (4×4×4 k-mesh) to 4 s (7×7×7 k-mesh) on 4 vCPUs, summing to 11 s.", "r²SCAN relaxation, 2 runs (3 atoms): 3 s (4×4×4 k-mesh, 4 steps) and 6 s (7×7×7 k-mesh, 2 steps) on 4 vCPUs.", "B3LYP relaxation (3 atoms, 4×4×4 k-mesh, 4 steps): 11 s on 16 vCPUs (AMD EPYC).", "r²SCAN single point with band energies, 2 runs (3 atoms, 4×4×4 k-mesh): 3 s (bands at 33 k-points) and 3 s (bands at 12 k-points) on 4 vCPUs (AMD EPYC).", "B3LYP single point (3 atoms, 4×4×4 k-mesh): 4 s on 16 vCPUs (AMD EPYC).", "Together these used 5.7 vCPU-minutes."]}}